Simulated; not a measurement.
{"formula": "Cu6SnWSe8", "space_group": "F-43m", "property": "second-order optical susceptibility", "method": {"name": "r²SCAN perturbation theory to third order, for the electrons at low frequency with the ions held", "program": "The DFT code, with our own scripts for the figures over directions", "known_error": "The error of these figures isn't known, since our tests against measurement counted no such run."}, "notes": ["The response has local fields but no excitons, and keeps r²SCAN's own gap, which is about 0.4 eV on its k-mesh, though a mesh can miss the band edges.", "Copper's filled 3d levels lie too high in r²SCAN, which often makes the gap far too narrow, so the electrons' response may be several times too large.", "A direction in square brackets is a lattice vector's.", "The values leave out spin–orbit coupling.", "The remaining notes are on the crystal's structure and ground state.", "r²SCAN puts Cu's and Ag's filled d levels too high, so such a compound's gap is typically 0.6 to 1.1 eV too narrow, and can close."], "caution": "Some of these results are doubtful; see the notes after them.", "values": {"powder_d_pm_per_V": null, "largest_d_with_pump_and_harmonic_polarised_alike_pm_per_V": null}, "structure": {"cell": {"a": 11.293}, "sites": [["Cu", "24f", 0.2468, 0, 0], ["Sn", "4c", 0.25, 0.25, 0.25], ["W", "4a", 0, 0, 0], ["Se", "16e", 0.3816, 0.3816, 0.3816], ["Se", "16e", 0.8775, 0.8775, 0.8775]], "relaxed_in": "r²SCAN", "starting_structure": "a calculated one from the Open Quantum Materials Database"}, "ground_state": {"method": "r²SCAN", "program": "dft", "energy_above_hull_meV_per_atom": 0, "magnetic_order": "none"}, "notes_on_the_results": {"notes": ["This run failed a check, so its figures are only in these notes, as calculated, and aren't given as values. In r²SCAN the least direct gap is only 0.38 eV, under our limit of 0.7 eV, below which a response of third order depends strongly on the gap, and may not be converged.", "d = χ⁽²⁾/2 in pm/V, with x, y and z along a, b and c: d₁₄ = +91.0, and symmetry gives the rest.", "Kurtz and Perry's root mean square over orientations, as for a powder, is 77.0 pm/V. With the pump and its harmonic polarised alike, d reaches 105 pm/V, along [111].", "The electrons' refractive index at low frequency is 3.036. Miller's ratio, the powder's d over the cube of the mean susceptibility of 8.22, is 0.139 pm/V. The run bounds its own numerical error at 0.01 pm/V in an entry of d.", "The remaining notes are on the crystal's structure and ground state.", "The ground state's band edges weren't searched for again with spin–orbit coupling, so its gap with that may be too wide."]}, "run_times": {"this_property": ["r²SCAN DFPT Raman tensors and χ⁽²⁾ with their ground state (16 atoms, 3×3×3 k-mesh, 6×6×6 k-mesh for the density and further k-points of its own for the field's response): 43 min on 16 vCPUs (AMD EPYC)."]}}